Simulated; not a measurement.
{"formula": "HfZrBiSb", "space_group": "P-6m2", "property": "orbital make-up of the electronic states", "method": {"name": "r²SCAN+rVV10, with Löwdin's projections of the states", "program": "our DFT code", "known_error": "In our tests on 61 crystals, our DFT code and VASP agreed within 0.05 eV on a centre and 1 point on a share nine times in ten, but another choice of orbitals often changes a share by 10 to 60% of itself, and typically moves a centre by 0.1 eV, or by 0.3 for an early metal's d and 0.7 for a metal's p."}, "notes": ["Our DFT code projects the states on free atoms' orbitals, made orthogonal by Löwdin's method, and our own script averages over energy, so counts and shares are approximate.", "A shell's centre is the mean energy of the middle 80% of its filled states, over all its element's atoms, and its marks are the means around their 10% and 90% points. Its count includes its share of the bonds, so a formally empty shell has one too.", "Energies are from the Fermi level, and states are counted down to −17 eV. A shell may have gaps between its marks, so its centre is a mean and needn't be a level. Weight in a distant band can pull a mark far out, and the centre too.", "Densities of states are of both spins, and are converged to about 5%, except beside narrow peaks and in dips. Those at the Fermi level are averaged over about 0.1 eV, so beside a steep edge they take in its tail.", "The rest of the states lies in shells that aren't named, such as most elements' outer s, or in no orbital, as between the atoms. Most metals' empty p shells aren't projected on, so their neighbours' counts and shares take in part of that weight.", "These states are calculated without spin–orbit coupling, which would split Bi 6p, Hf 5d and Sb 5p."], "structure": {"cell": {"a": 4.139, "c": 13.549}, "sites": [["Hf", "2g", 0, 0, 0.3657], ["Zr", "2h", "1/3", "2/3", 0.1378], ["Bi", "1a", 0, 0, 0], ["Bi", "1d", "1/3", "2/3", 0.5], ["Sb", "2i", "2/3", "1/3", 0.2538]], "relaxed_in": "r²SCAN+rVV10", "starting_structure": "a calculated one from the Open Quantum Materials Database"}, "values": {"filled_shells": {"Hf 5d": {"electrons_per_atom": 3.1, "centre_eV": -2.77, "lower_mark_eV": null, "upper_mark_eV": -0.5}, "Zr 4d": {"electrons_per_atom": 3.2, "centre_eV": -2.44, "lower_mark_eV": -6.6, "upper_mark_eV": -0.4}, "Bi 6s": {"electrons_per_atom": 1.6, "centre_eV": -11.54, "lower_mark_eV": -12.2, "upper_mark_eV": -9.9}, "Bi 6p": {"electrons_per_atom": 3.6, "centre_eV": -3.14, "lower_mark_eV": -5.1, "upper_mark_eV": -1.7}, "Sb 5s": {"electrons_per_atom": 1.5, "centre_eV": -10.54, "lower_mark_eV": -11.1, "upper_mark_eV": -9.0}, "Sb 5p": {"electrons_per_atom": 3.7, "centre_eV": -3.87, "lower_mark_eV": -5.5, "upper_mark_eV": -2.5}}, "states_at_the_fermi_level_per_eV_per_atom": 0.35, "mean_states_per_eV_per_atom_in_ranges_from_the_fermi_level": {"−1.5 to 0 eV": 0.39, "−0.3 to 0 eV": 0.36, "0 to 0.3 eV": 0.32, "0 to 1.5 eV": 0.82}, "shares_at_the_fermi_level_percent": {"Zr 4d": 50, "Hf 5d": 40, "Bi 6p": 3, "Sb 5p": 2, "the rest": 5}, "states_at_the_fermi_level_per_eV_per_atom_of_its_element": {"Hf 5d": 0.55, "Zr 4d": 0.69, "Bi 6s": 0.004, "Bi 6p": 0.041, "Sb 5s": 0.001, "Sb 5p": 0.029}}, "ground_state": {"method": "r²SCAN+rVV10", "program": "our DFT code", "energy_above_hull_meV_per_atom": 71, "magnetic_order": "none"}, "notes_on_the_results": {"notes": ["Part of Hf 5d lies far down, among the s bands, which pull its lower mark down to −7.6 eV, so that isn't given as a value.", "Within 1.5 eV of the Fermi level the density of states, per eV and atom and averaged over about 0.1 eV, is highest (1.72) at the upper end of that range. Within 1.5 eV of the Fermi level it is lowest (0.23) at −1.25 eV."]}, "run_times": {"this_property": ["Our DFT code, r²SCAN+rVV10 single point with density of states (8 atoms, 300 k-points, 1,620-point k-mesh for the density of states): 18 s on 16 vCPUs (AMD EPYC)."]}}